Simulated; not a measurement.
{"formula": "CH8CuN2O5P2", "space_group": "C2/c", "property": "Bader charges", "method": {"name": "r²SCAN+rVV10, with Bader's analysis of the density", "program": "our DFT code", "known_error": "In our tests on over 100 crystals, our DFT code's and VASP's mean charges of an element differed by 0.01 e in the median, and by about 0.3 e at most, in perchlorates, where our DFT code's match a calculation with all the electrons."}, "notes": ["Sites are numbered by element in the order of the structure's list, and are given only where an element's atoms differ by 0.05 e or more.", "A Bader charge is not an oxidation state: in a salt it's usually smaller, and in an alloy it also counts how the atoms share the space.", "Our own script averages the atoms' charges, and gives any maximum of the density on a bond between two like atoms of a non-metal or metalloid to those atoms.", "The remaining notes are on the crystal's structure and ground state.", "r²SCAN binds monovalent Cu in oxides too weakly against divalent Cu and the metal, by about 0.1 eV for each Cu atom in our test against measurement. So it makes Cu₂O unstable against CuO and Cu, though the real one is stable.", "Without a U, the gap in r²SCAN+rVV10 of a compound with moments on an open d shell can be several times too narrow.", "r²SCAN+rVV10 can choose the wrong magnetic order, or give one to a crystal that really has none."], "caution": "The crystal's structure or ground state is in some doubt; see the notes after the results.", "structure": {"cell": {"a": 11.878, "b": 7.375, "c": 8.174, "beta": 99.43}, "sites": [["N", "8f", 0.074, 0.4275, 0.3619], ["H", "8f", 0.0652, 0.4368, 0.8785], ["H", "8f", 0.1142, 0.3526, 0.4581], ["H", "8f", 0.2235, 0.0483, 0.3421], ["H", "8f", 0.2263, 0.2589, 0.1704], ["Cu", "4a", 0, 0, 0], ["C", "4e", 0, 0.3344, 0.25], ["P", "8f", 0.1795, 0.1245, 0.7963], ["O", "4e", 0, 0.1635, 0.25], ["O", "8f", 0.0973, 0.1784, 0.913], ["O", "8f", 0.1361, 0.1337, 0.6109]], "relaxed_in": "r²SCAN+rVV10", "starting_structure": "a measured one from the Crystallography Open Database"}, "values": {"mean_charges_e": {"N": -1.32, "H": -0.04, "Cu": 1.32, "C": 2.01, "P": 3.42, "O": -1.44}, "charges_of_unlike_sites_e": {"H1": 0.49, "H2": 0.48, "H3": -0.57, "H4": -0.56, "O1": -1.29, "O2": -1.48, "O3": -1.48}, "mean_basin_volumes_Å3": {"N": 16.3, "H": 5.8, "Cu": 9.1, "C": 4.0, "P": 4.7, "O": 15.0}}, "ground_state": {"method": "r²SCAN+rVV10", "program": "our DFT code", "energy_above_hull_meV_per_atom": 246, "magnetic_order": "ferromagnetic", "kind_of_order_is_decided_in_this_method": false}, "notes_on_the_results": {"notes": ["The remaining notes are on the crystal's structure and ground state.", "Its volume ends 5% smaller than in the measured structure from which it began. The calculation leaves out thermal and zero-point expansion.", "The magnetic order is undecided, since the lowest states are too close to rank with confidence.", "The gap depends on the order: in r²SCAN+rVV10 and on the same k-points, another state, with opposed spins and no net moment, has a gap that is 0.21 eV wider."]}, "run_times": {"this_property": ["Our DFT code, r²SCAN+rVV10 single point with Bader charges (38 atoms, 128 k-points, spin-polarised): 49 s on 16 vCPUs (AMD EPYC)."]}}